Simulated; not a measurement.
{"property": "formation energy and charge levels of a defect in a 2D semiconductor or insulator", "host": "monolayer h-BN (honeycomb)", "formula": "BN", "defect": "Al on a site of B", "symbol": "Al_B", "series": ["Atoms on a site of B, in monolayer h-BN, with what is put in changing", "Monolayers with Al on the site of a cation, with the host changing"], "method": "Plane-wave PAW DFT in our DFT code, on a free-standing monolayer that repeats only in its plane, with no symmetry and no vibrations. r²SCAN+rVV10 made 62 rough relaxations in a cell of 50 sites at one k-point, from different sites, remade bonds, random moves and net spins, and from the lowest neutral shapes among 120 relaxations in the learned potential PET-MAD and in another. r²SCAN+rVV10 relaxed the lowest few at each charge in the main cell of 162 sites at Γ, and HSE06, which has no dispersion here, relaxed the lowest few of those, and each charge's shape at the next. r²SCAN+rVV10 also tried HSE06's lowest. rev-vdW-DF2 relaxed only r²SCAN+rVV10's lowest, or failing that HSE06's. Each of these three functionals has its own lattice, which is held. Forces were brought under 0.025 eV/Å. The charges from −2 to +2 were tried. The screened hybrid is a single point on HSE06's structure. It is r²SCAN with a share of exact exchange that follows the sheet's calculated screening, from 18% at short range to 100% at long range. Spin–orbit coupling is only in the values that name it, which are single points with any moment along the normal. Each listed charge's lowest state in the main cell was tested by our DFT code's search for lower electronic states. A charged cell is corrected to a lone defect by our own form of the dielectric-slab correction (after Komsa and others, Phys. Rev. X 4, 031044), with r²SCAN+rVV10's static polarisabilities and the far atoms' potentials. The large cell has 288 sites.", "lab_check_and_known_error": "This kind missed its lab check for levels, sites and ionisation energies, and passed it for the type of doping. The levels were measured by tunnelling in Mo and W dichalcogenides on substrates, while these sheets are free, and are themselves uncertain by 0.1 to 0.35 eV. With spin–orbit shifts added, HSE06's one-electron levels missed 21 measured depths by 0.30 eV on average (14% of the gap, against a mark of 10%), mostly by being shallower, and ordered 87% of clearly different pairs rightly. Its charge transition levels missed 12 by 0.29 eV (15%), the screened hybrid's by 0.27 (14%), and both ordered only 55% rightly. HSE06 had the measured type of doping in 24 of 26 cases, and the site, shape or spin in 10 of 14, some of them measured on thicker crystals, and two hosts' ionisation energies missed by 3% on average. Before doubtful measurements were set aside those were 25 of 29, 10 of 15 and, for three hosts, 6%. No formation energy was checked against a measurement. In r²SCAN+rVV10, and mostly in Mo and W dichalcogenides, a cell about twice as large moved formation energies and levels by 0.02 eV on average (under 1% of the mean energy or gap), though a shallow carrier's can move by 0.2. In that functional VASP repeated 49 formation energies to 0.02 eV on average (0.7% of their mean size), and 99 levels to under 0.01 eV (0.3% of the gap). In 59 cases from across this kind, a search with three times the starts found an HSE06 state that was over 0.1 eV lower (4% of a typical gap) at 10 of 195 charges, by up to 0.85 eV, though at none in a Mo or W dichalcogenide.", "definitions": "A defect counts as named while its guests stay near their sites and no other atom leaves its own by most of a bond. Other defects of the same atoms, such as swaps, weren't searched in full. Charge transition levels are thermodynamic, between the lowest shapes and spins found at each charge, and include the weakly screened energy of charging a sheet in vacuum. Of the band gaps, only the screened hybrid's and G₀W₀'s have that energy too, so a level just beyond another method's edge (a negative depth) can be inside a free sheet's gap. The screened hybrid's depths can be a few tenths of an eV too large, as its gap is mostly wider than G₀W₀'s and lacks spin–orbit coupling. A substrate or a dielectric would narrow the gap, and make donors and acceptors shallower. A carrier spreads over the cell if its mean weight on the outer half of the atoms is over 60% of that on all. A charge that is only such a carrier isn't counted, and a method that doesn't hold a charge has no value for its levels. A defect that is positive at mid-gap acts as a donor, and one that is negative as an acceptor, while a neutral one may still be a deep trap. There two charges are given where a level lies within 0.1 eV, and a neutral defect's spread carrier counts as given up. The screening length is 2π times the in-plane polarisability. One-electron levels are Kohn–Sham eigenvalues above that method's valence band, aligned by the far atoms with no charge correction. They're among the ten bands on either side of the last filled one, less those that spread over the cell. Without spin or spin–orbit coupling each holds two electrons. HSE06's solid reservoirs have r²SCAN+rVV10's cells, which are scaled to its own minimum unless they hold layers, chains or molecules. In a limit that is rich in one of the host's elements, the monolayer sets the other's, and no further compound is considered. A method in which the monolayer is unstable against its elements has no such limits. Heights count from the bent sheet, and nearest atoms are in Å from the defect's middle, with z along the normal. Moments are Hirshfeld's. A small v is a vacancy.", "notes": ["The bottom of this sheet's conduction band is a weakly bound state near the vacuum level, so depths from it are less sure.", "Al_B(-1) bends or strains the whole cell, so its energy depends on the cell's size.", "At the charge +2, r²SCAN+rVV10 didn't hold a further hole at the defect.", "At the charge +1, r²SCAN+rVV10 didn't hold a further hole at the defect.", "At the charge -2, HSE06 didn't hold a further electron at the defect."], "host_values": {"lattice_constants_Å": {"HSE06": [2.495], "r²SCAN+rVV10": [2.499], "rev-vdW-DF2": [2.509]}, "bonds_in_HSE06_Å": {"B–N": [1.44]}, "band_gap_eV": {"HSE06": 5.67, "screened hybrid": 7.72, "r²SCAN+rVV10": 5.21, "rev-vdW-DF2": 4.36, "r²SCAN+rVV10 with spin–orbit coupling": 5.21, "G₀W₀ from r²SCAN, on HSE06's structure": 7.34}, "valence_band_from_the_vacuum_eV": {"HSE06": -6.57, "screened hybrid": -7.85, "r²SCAN+rVV10": -6.04, "rev-vdW-DF2": -5.97, "r²SCAN+rVV10 with spin–orbit coupling": -6.04}, "static_screening_length_in_r²SCAN+rVV10_Å": 8.6, "formation_energy_eV_per_formula_unit": {"HSE06": -2.67, "r²SCAN+rVV10": -2.69, "rev-vdW-DF2": -2.55}}, "formation_energy_when_neutral_eV": {"caution": "Some of these results are doubtful; see the notes after them.", "from fcc Al and α-B": {"HSE06": 2.73, "r²SCAN+rVV10": 2.61, "rev-vdW-DF2": 2.54, "r²SCAN+rVV10 in the large cell": 2.6}, "on the two limits": "They are lower bounds, since a guest's own compounds with the host's elements may form first, which can raise them by several eV.", "B-rich, with Al from fcc Al": {"HSE06": 2.73, "r²SCAN+rVV10": 2.61, "rev-vdW-DF2": 2.54}, "N-rich, with Al from fcc Al": {"HSE06": 0.06, "r²SCAN+rVV10": -0.08, "rev-vdW-DF2": -0.01}, "notes_on_the_results": {"caution": ["The defect bends or strains the whole cell, so its energies depend on the cell's size, and a substrate would change them."]}}, "charge_with_the_Fermi_level_at_mid_gap": {"HSE06": "0", "screened hybrid": "0", "r²SCAN+rVV10": "0", "rev-vdW-DF2": "0"}, "charges_stable_within_the_gap": {"HSE06": [0, -1], "screened hybrid": [0, -1]}, "charge_transition_levels": [{"transition": "(0/-1)", "from_the_vacuum_eV": {"HSE06": -1.88, "screened hybrid": -1.95, "r²SCAN+rVV10": -1.98, "rev-vdW-DF2": -2.16, "r²SCAN+rVV10 with spin–orbit coupling": -1.98, "r²SCAN+rVV10 in the large cell": -1.98}, "above_the_valence_band_eV": {"HSE06": 4.69, "screened hybrid": 5.9, "r²SCAN+rVV10": 4.06, "rev-vdW-DF2": 3.81, "r²SCAN+rVV10 with spin–orbit coupling": 4.06, "r²SCAN+rVV10 in the large cell": 4.06}, "below_the_conduction_band_eV": {"HSE06": 0.98, "screened hybrid": 1.82, "r²SCAN+rVV10": 1.15, "rev-vdW-DF2": 0.55, "r²SCAN+rVV10 with spin–orbit coupling": 1.15, "r²SCAN+rVV10 in the large cell": 1.14}}], "agreement_of_the_methods": "HSE06, r²SCAN+rVV10 and rev-vdW-DF2 agree on the sign of the formation energy from the elements, and span 0.19 eV, or 7% of the largest. HSE06, screened hybrid, r²SCAN+rVV10 and rev-vdW-DF2 agree on its charge at mid-gap. From the vacuum, the 4 functionals' (0/-1) levels span 0.28 eV, or 5% of HSE06's gap.", "states": [{"charge": 0, "method": "HSE06", "net_spin_μB": 0, "structure": "One Al lies 0.55 Å along the normal from a site of B, with 3 N at 1.72 Å. The sheet bends by 1.1 Å across the cell.", "Bader_charges_e": ["Al +2.46"], "one_electron_levels_in_the_gap_eV": {"HSE06": ["5.17: empty, 47% on Al, 36% on N, 17% on B"], "r²SCAN+rVV10 with spin–orbit coupling": ["4.56 (×2): empty"]}, "nearest_atoms": ["Al 0.00 0.00 -1.52", "N 0.00 1.70 -1.21", "N 1.47 -0.85 -1.22", "N -1.47 -0.85 -1.24", "B 2.58 -0.03 -0.85", "B -2.59 -0.03 -0.88", "B -1.32 -2.23 -0.88", "B -1.27 2.25 -0.86", "B 1.31 -2.23 -0.87", "B 1.27 2.25 -0.84", "N 2.50 1.44 -0.78", "N -2.51 1.44 -0.81", "N 0.00 -2.90 -0.82"]}, {"charge": -1, "method": "HSE06", "net_spin_μB": 1, "structure": "One Al lies 1.07 Å along the normal from a site of B, with 3 N at 1.82 Å. The sheet bends by 0.9 Å across the cell.", "largest_moments_μB": ["Al 0.76"], "Bader_charges_e": ["Al +1.71"], "one_electron_levels_in_the_gap_eV": {"HSE06": ["0.28: up, filled, 84% on N, 11% on B, 5% on Al", "0.69 (×2): up, filled, 82% on N, 16% on B", "3.61: up, filled, 72% on Al, 20% on N, 8% on B", "0.37: down, filled, 86% on N, 11% on B", "0.72 (×2): down, filled, 82% on N, 16% on B"], "r²SCAN+rVV10 with spin–orbit coupling": ["0.08 (×4): filled", "0.30: filled", "0.38: filled", "0.75 (×4): filled", "3.31: filled", "5.19: empty"]}, "charge_correction_eV": 0.95, "nearest_atoms": ["Al 0.00 0.00 -1.91", "N 0.00 1.63 -1.08", "N 1.41 -0.81 -1.08", "N -1.41 -0.81 -1.08", "B 2.53 -0.03 -0.74", "B 1.29 -2.18 -0.74", "B 1.24 2.21 -0.74", "B -2.53 -0.03 -0.74", "B -1.24 2.21 -0.74", "B -1.29 -2.18 -0.74", "N 2.50 1.44 -0.69", "N -2.50 1.44 -0.70", "N 0.00 -2.89 -0.70"]}], "run_times": ["r²SCAN+rVV10 single point in our DFT code (50 atoms): 9 s on 4 vCPUs (AMD EPYC).", "r²SCAN+rVV10 rough relaxations of the search, up to eight in turn, in our DFT code, 14 runs (50 atoms): 51 to 1,668 s each on 4 vCPUs (AMD EPYC, Intel Xeon).", "relaxations with a learned potential, and not DFT (50 atoms): 6 s on one shared H100.", "relaxations with the learned potential PET-MAD, and not DFT (50 atoms): 105 s on 16 vCPUs (Intel Xeon).", "r²SCAN+rVV10 single point in our DFT code, 4 runs (162 atoms): 28 to 84 s each on 16 vCPUs (AMD EPYC).", "r²SCAN+rVV10 relaxation in our DFT code, 5 runs (162 atoms): 72 to 386 s each on 16 vCPUs (AMD EPYC, Intel Xeon).", "HSE06 single point in our DFT code (162 atoms): 16 s on one H200.", "HSE06 relaxation in our DFT code, 2 runs (162 atoms): 187 to 458 s each on 16 vCPUs (AMD EPYC).", "HSE06 relaxation in our DFT code, 3 runs (162 atoms): 19 to 38 s each on one H200.", "HSE06 search for a lower electronic state in our DFT code, 3 runs (162 atoms): 26 to 165 s each on one H200.", "r²SCAN+rVV10 search for a lower electronic state in our DFT code, 3 runs (162 atoms): 135 to 2,240 s each on 16 vCPUs (AMD EPYC).", "screened hybrid single point in our DFT code (162 atoms): 33 s on one H200.", "screened hybrid single point with a search for a lower electronic state in our DFT code, 2 runs (162 atoms): 35 to 77 s each on one H200.", "rev-vdW-DF2 single point in our DFT code (162 atoms): 27 s on 16 vCPUs (AMD EPYC).", "rev-vdW-DF2 relaxation with a search for a lower electronic state in our DFT code, 2 runs (162 atoms): 142 to 176 s each on 16 vCPUs (AMD EPYC).", "r²SCAN+rVV10 spin–orbit single point in our DFT code (162 atoms): 14 s on one H200.", "r²SCAN+rVV10 spin–orbit single point with a search for a lower electronic state in our DFT code (162 atoms): 12 s on one H100.", "r²SCAN+rVV10 single point in our DFT code (288 atoms): 11 s on one H200.", "r²SCAN+rVV10 relaxation in our DFT code, 2 runs (288 atoms): 11 to 19 s each on one H200.", "r²SCAN+rVV10 spin–orbit single point with a search for a lower electronic state in our DFT code (162 atoms): 24 s on one H200."]}